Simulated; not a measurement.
{"title": "Cu dissolved in Re", "series": ["Cu in elemental metals, on the host's site", "Guests in Re, on the host's site"], "method": "Plane-wave PAW DFT in our DFT code, in a neutral periodic cell of the ideal crystal, of fixed size, at 0 K, with no zero-point energy or spin–orbit coupling. The learned potential PET-OMat-S 1.0 proposed starting structures, and gives none of the values. r²SCAN relaxed them with quicker settings: a 2×2×2 k-mesh, a smearing of 0.2 eV, coarser grids, larger cores for a host's late metals, and plane waves that fade out around 390 eV. r²SCAN's energies are single points at those structures, on a 6×6×5 mesh (interpolated from a coarser one) with that cutoff at 450 eV and a search for lower electronic and magnetic states, and are extrapolated from a smearing of 0.1 eV to none. PBEsol, RPBE and optB86b-vdW gave single points on the coarse mesh, with spin only where r²SCAN has moments and with those structures stretched to each one's own lattice, and take r²SCAN's correction for the mesh.", "definitions": "A solution energy is that of putting one guest atom in the crystal, and is positive where that costs energy. The guest comes from face-centred cubic Cu. A removed host atom joins the host. A relaxation volume is by how much the defect would swell the crystal at a fixed shape (which the bulk modulus also assumes), from the cell's pressure. The strain energy is roughly what that swelling would take off the solution energy, and hasn't been taken off. A route's highest saddle includes the making of any vacancy, and so is its activation energy in equilibrium, along its easiest direction. Routes and sites that aren't listed aren't compared, and may be lower.", "known_errors": "These solution energies haven't been checked against measurements. In metals, solutes' activation energies by vacancies were on average 6% off the measured ones, and their differences 74%. That misses our mark for the differences. In tests, a final mesh 1.6 times as dense moved 9 solution energies by 0.03 eV on average (0.9% of their size, and 0.06 eV at most). Cells of twice the size moved 15 solution energies by 0.05 eV on average (1.4% of their size, and 0.19 eV at most). VASP in our DFT code's place moved 9 solution energies by 0.01 eV on average (0.3% of their size, and 0.03 eV at most).", "host": {"name": "Re", "structure": "hexagonal close-packed", "space_group": "P6_3/mmc (194)", "r²SCAN lattice constants, Å": [2.759, 2.759, 4.46], "r²SCAN bulk modulus, GPa": 387, "supercell": "96 sites, at least 11.04 Å from their images"}, "sites": {"on the Re site": {"solution energy, eV": {"r²SCAN": 0.69, "PBEsol": 0.78, "RPBE": 0.75, "optB86b-vdW": 0.79}, "agreement": "r²SCAN, PBEsol, RPBE and optB86b-vdW put it from 0.69 to 0.79 eV, a spread of 14% of r²SCAN's value.", "in r²SCAN": {"guest's nearest atoms' distances, Å": {"Re": [2.72, 2.72, 2.72, 2.72, 2.72, 2.72, 2.74, 2.74, 2.74, 2.74, 2.74, 2.74]}, "guest's Bader charge, e": -0.12, "guest's Bader volume, Å³": 11.1, "guest's moment, μB": 0.0, "relaxation volume, Å³": -2.7, "those distances in the perfect crystal, Å": {"Re": [2.74, 2.74, 2.74, 2.74, 2.74, 2.74, 2.76, 2.76, 2.76, 2.76, 2.76, 2.76]}, "guest's distance from the site, Å": 0.0, "largest move of a host atom, Å": 0.09, "strain energy of the fixed cell, eV": 0.01, "atoms around the guest (x y z from it, Å)": "Re -1.36 -0.79 -2.22; Re 0.01 1.57 2.22; Re 0.01 1.57 -2.22; Re -1.36 -0.79 2.22; Re 1.36 -0.79 2.22; Re 1.37 -0.79 -2.22; Re 1.35 2.38 0.00; Re -1.39 -2.36 0.00; Re -2.74 -0.02 0.00; Re -1.35 2.38 0.00; Re 1.39 -2.36 0.00; Re 2.74 -0.02 0.00"}}}, "compared": {"each route's highest saddle over the guest on its lowest site, eV": {"by vacancies": {"r²SCAN": 4.92, "PBEsol": 5.16, "RPBE": 4.7, "optB86b-vdW": 4.96}}}, "run_times": ["r²SCAN relaxation of the perfect supercell, in our DFT code (96 atoms): 49 s on 16 vCPUs (AMD EPYC).", "r²SCAN single points at the full cutoff, on the fine mesh with a search for lower electronic states, and on the coarse mesh, in our DFT code, 2 runs (96 atoms): 520 to 646 s each on 16 vCPUs (AMD EPYC).", "single points in PBEsol, RPBE, optB86b-vdW, in our DFT code, 2 runs (96 atoms): 114 to 211 s each on 8 vCPUs (AMD EPYC).", "relaxations of a reference crystal or molecule in each functional, in our DFT code, 4 runs (1 to 2 atoms): 7 to 14 s each on 8 vCPUs (AMD EPYC).", "a search for single sites' forms with the learned potential PET-OMat-S 1.0, which only proposes structures (96 atoms): 74 s on 4 vCPUs (AMD EPYC).", "r²SCAN relaxations of one site, in our DFT code (96 atoms): 48 s on 8 vCPUs (AMD EPYC)."]}